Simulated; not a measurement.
{"formula": "Y2CrO6", "space_group": "C2/c", "property": "lattice thermal conductivity", "of": {"temperature_K": 300}, "method": {"name": "the phonons' Boltzmann equation with three-phonon, four-phonon and isotope scattering, and wave-like tunnelling between branches, on forces from r²SCAN", "program": "The DFT code, phono3py 4.13 and FourPhonon 1.3, with our own scripts for the force constants", "known_error": "In our test of r²SCAN near 300 K on 7 crystals with such strongly damped phonons, it was typically a factor of 1.4 from the measured value, and mostly too low."}, "notes": ["The crystal is taken as perfectly ordered, and any mixing of its elements on one kind of site, as in a solid solution, would usually lower the conductivity, and greatly if their masses differ widely.", "The conductivity is a mean over directions, for the perfect lattice as it is at 0 K, whether or not that survives to this temperature.", "The force constants were fitted to the forces in 78 randomly displaced supercells, with Born charges found by perturbation theory with r²SCAN.", "The strongest bonds set the cubic forces' share, which says little of a loosely held atom.", "The carriers' medians are weighted by the heat that each mode carries, and that of the free path needn't be the product of the other two. These medians follow whichever modes still carry the heat, so more scattering can raise them.", "Branches are counted from the lowest at each wavevector.", "The phonons' mesh has 462 wavevectors, and a listed mode's share of the heat is that of all its equivalent wavevectors together. The modes nearest Γ also stand for the longer waves that the mesh misses, so their shares, and those of the lowest frequencies, depend on the mesh. The four-phonon rates are sampled at random, so the lifetime and share of a mode that is scattered mostly that way can be far off.", "Tunnelling between branches is in the conductivity, and is left out of the shares of the heat and of the medians.", "An element's sites are numbered in the order in which the structure lists them.", "Wavevectors q are in the reciprocal axes of the conventional cell.", "The remaining notes are on the crystal's structure and ground state.", "The gap in r²SCAN is typically 20 to 30% too narrow, by our tests."], "caution": "Some of these results are doubtful; see the notes after them.", "values": {"conductivity_W_per_m_K": 1.8, "conductivity_by_axis_W_per_m_K": {"a": 1.4, "b": 2.0, "c": 1.9}, "isotopically_pure_conductivity_W_per_m_K": 1.8, "conductivity_in_100_nm_grains_W_per_m_K": 1.7, "conductivity_by_axis_within_one_100_nm_grain_W_per_m_K": {"a": 1.3, "b": 1.9, "c": 1.8}, "frequency_below_which_heat_is_carried_in_100_nm_grains_cm-1": {"50%": 82, "90%": 409}, "percent_of_heat_by_the_lowest_three_branches_in_100_nm_grains": 53, "lattice_thermal_diffusivity_mm2_per_s": 0.7, "isochoric_heat_capacity_MJ_per_m3_K": 2.57, "heat_carriers": {"median_free_path_nm": 3.9, "median_speed_km_per_s": 2.8, "median_lifetime_ps": 1.4, "percent_of_heat_capacity_that_carries_half_the_heat": 1.7}, "frequency_below_which_heat_is_carried_cm-1": {"50%": 72, "90%": 394}, "percent_of_heat_by_frequency_cm-1": {"0 to 50": 33, "50 to 100": 29, "100 to 150": 13, "150 to 200": 7, "200 to 250": 4, "250 to 300": 0, "300 to 350": 2, "350 to 400": 3, "400 to 450": 3, "450 to 500": 2, "over 500": 5}, "percent_of_heat_by_branch": {"1": 13, "2": 25, "3": 19, "4": 4, "5": 3, "6": 3, "7 to 54": 32}, "modes_that_carry_the_most_heat": [{"branch": 3, "at": "q = (0, 0, 1/7)", "equivalent_wavevectors": 2, "frequency_cm-1": 38, "speed_km_per_s": 6.0, "lifetime_ps": 9.5, "percent_of_heat": 3.2}, {"branch": 3, "at": "q = (0, 1/11, 0)", "equivalent_wavevectors": 2, "frequency_cm-1": 44, "speed_km_per_s": 6.0, "lifetime_ps": 7.1, "percent_of_heat": 3.0}, {"branch": 2, "at": "q = (0, 1/11, 1/7)", "equivalent_wavevectors": 4, "frequency_cm-1": 30, "speed_km_per_s": 3.2, "lifetime_ps": 13, "percent_of_heat": 2.5}, {"branch": 1, "at": "q = (0, 0, 1/7)", "equivalent_wavevectors": 2, "frequency_cm-1": 16, "speed_km_per_s": 3.8, "lifetime_ps": 16, "percent_of_heat": 2.2}, {"branch": 3, "at": "q = (1/3, 0, −1/7)", "equivalent_wavevectors": 2, "frequency_cm-1": 54, "speed_km_per_s": 5.7, "lifetime_ps": 4.3, "percent_of_heat": 1.9}, {"branch": 3, "at": "q = (1/3, 0, 0)", "equivalent_wavevectors": 2, "frequency_cm-1": 47, "speed_km_per_s": 5.1, "lifetime_ps": 4.8, "percent_of_heat": 1.8}, {"branch": 2, "at": "q = (0, 1/11, 0)", "equivalent_wavevectors": 2, "frequency_cm-1": 27, "speed_km_per_s": 3.8, "lifetime_ps": 9.6, "percent_of_heat": 1.6}, {"branch": 2, "at": "q = (0, 0, 1/7)", "equivalent_wavevectors": 2, "frequency_cm-1": 24, "speed_km_per_s": 4.0, "lifetime_ps": 10, "percent_of_heat": 1.6}], "heat_capacity_weighted_anharmonic_linewidth_percent_of_frequency": 5.2, "cubic_forces_at_classical_thermal_displacements_percent_of_harmonic": 14, "four_phonon_percent_of_heat_carrying_phonons_scattering": 24, "tunnelling_percent_of_conductivity": 31}, "structure": {"cell": {"a": 13.301, "b": 4.316, "c": 8.108, "beta": 108.49}, "sites": [["Y", "8f", 0.175, 0.0115, 0.0861], ["Cr", "4e", 0, 0.4571, 0.25], ["O", "8f", -0.0007, 0.2299, 0.4126], ["O", "8f", 0.1051, 0.3263, 0.8062], ["O", "8f", 0.2408, 0.4699, 0.6216]], "relaxed_in": "r²SCAN", "starting_structure": "a calculated one from the Open Quantum Materials Database"}, "ground_state": {"method": "r²SCAN", "program": "dft", "energy_above_hull_meV_per_atom": 0, "magnetic_order": "none"}, "notes_on_the_results": {"notes": ["The conductivity would be 30% higher without four-phonon scattering, and unchanged in the relaxation-time approximation.", "Our own correction for the longest sound waves, which phono3py's mesh samples poorly, gives 8% of the conductivity.", "The grains' walls are taken to scatter every phonon. The conductivity in grains includes 0.55 W/(m K) of tunnelling, which was calculated again with the walls' scattering added to the modes' widths. The values by axis within one grain include tunnelling.", "Tunnelling isn't calculated again for the mean values without four-phonon scattering and with one isotope of each element, but is held at 0.55 W/(m K).", "By the fitted force constants, the lowest optical mode at Γ is 74 cm⁻¹, with 53% of its kinetic energy on Y and 43% on O (33% on O2); and the lowest mode of the waves that double the cell, at q = (1, 0, 1/2), is 38 cm⁻¹, with 49% of its kinetic energy on Y, 36% on O (22% on O2) and 14% on Cr. Under 40 cm⁻¹ the fit can be off by tens of cm⁻¹, and can hide a weak instability. A mode can be low because its atoms are heavy, so these shares needn't show which atom is held most loosely.", "At 300 K its phonons are strongly damped. Heat then also shifts their frequencies, which is left out, and can change the value by a third or more.", "A separate calculation of its harmonic spectrum, by frozen waves, found no imaginary mode at its own wavevectors."]}, "run_times": {"this_property": ["Drawing of randomly displaced supercells: 3 s on 4 vCPUs (AMD EPYC).", "r²SCAN single point, 54 runs: from 8 s (90 atoms, 4 k-points) to 25 s (72 atoms, 2×2×2 k-mesh) on 16 vCPUs, summing to 11 min.", "r²SCAN single point, 28 runs: from 19 s (54 atoms, 6 k-points) to 29 s (72 atoms, 4 k-points) on 4 vCPUs (AMD EPYC), summing to 11 min.", "r²SCAN DFPT permittivity and Born charges with their ground state (18 atoms, 80 k-points, further k-points of its own for the field's response): 22 s on 16 vCPUs (AMD EPYC).", "phono3py and FourPhonon, phonon Boltzmann transport with three-phonon scattering and randomly sampled four-phonon processes, after a fit of force constants to given forces (18 atoms, 462 three-phonon q-points): 8.2 min on 16 vCPUs (AMD EPYC).", "Together these used 6.0 vCPU-hours."]}}